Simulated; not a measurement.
{"formula": "CeOs2B2", "space_group": "Fddd", "property": "surface energy and work function", "of": {"face": "(1 1 1)", "termination": "Ce, with B at 0.31 Å beneath it as cut"}, "method": {"name": "r²SCAN on a slab", "program": "dft", "known_error": "In our r²SCAN tests on four faces of Fe and Ni, work functions were 0.25 to 1.0 eV too low, and Fe's mean surface energy matched measurement; other magnets' are untested."}, "notes": ["The slab was started in the crystal's magnetic order, and no other was tried at the face.", "Its f electrons can settle in other orbitals than the crystal's, which isn't checked directly. In our tests that moved a metal's surface energy by about 0.1 J/m², and made an oxide's far too high.", "The surface stress is rough: in our test on one face of a metal, it went from 0.8 to 1.9 N/m with the mesh and the thickness.", "The moments are sizes, for each element's outermost atoms, however deep those lie. Each is within a sphere whose radius is about 0.4 of its atom's shortest bond, so a change in that bond at the face changes the value by that alone.", "The slab is bare and stoichiometric. A learned potential (PET-OMat) chose its cut and starting positions, from which r²SCAN relaxed it. A reconstruction may have been missed, and no other thickness was tried.", "The values leave out spin–orbit coupling.", "The remaining notes are on the crystal's structure and ground state.", "r²SCAN leaves the 4f electron of trivalent Ce at the Fermi level, which can make an insulator a metal. A partly filled 4f shell has several states in r²SCAN, and a calculation can end in one that is up to 0.1 eV per atom above the lowest.", "r²SCAN can give a metal moments that are too large, or that the real one lacks, and can choose the wrong order."], "caution": "Some of these results are doubtful; see the notes after them.", "values": {"surface_energy_J_per_m2": 1.85, "work_function_eV": 3.08, "tensile_surface_stress_averaged_over_directions_N_per_m": 1.8, "outer_atoms_move_out_from_slab_middle_A": {"Ce": -0.03}, "moment_within_spheres_of_topmost_atoms_μB": {"Ce": 0.93}, "their_moment_within_spheres_in_the_crystal_μB": {"Ce": 0.54}}, "structure": {"origin_choice": 2, "cell": {"a": 6.608, "b": 9.008, "c": 10.028}, "sites": [["Ce", "8a", 0.125, 0.125, 0.125], ["Os", "16g", 0.125, 0.125, 0.4872], ["B", "16f", 0.125, 0.4405, 0.125]], "relaxed_in": "r²SCAN", "starting_structure": "a calculated one from the Materials Project", "slab": {"atoms": 30, "thickness_A": 14.1, "surface_cell": {"a": 5.59, "b": 6.0, "gamma": 109.0}}}, "ground_state": {"method": "r²SCAN", "program": "dft", "energy_above_hull_meV_per_atom": 0, "magnetic_order": "ferromagnetic", "kind_of_order_is_decided_in_this_method": false}, "notes_on_the_results": {"notes": ["Those differ slightly, which adds to the error of any difference between the runs, and can by itself fail a check.", "The cut breaks 12.6 Ce–B (2.84 to 3.06 Å), 9.5 Ce–Ce (3.75 Å), 6.3 Ce–Os (3.01 Å), 6.3 Os–B (2.08 Å) and 3.2 Os–Os (2.80 Å) bonds per nm², for the two new faces together.", "The remaining notes are on the crystal's structure and ground state.", "The magnetic order is undecided, since the lowest states are too close to rank with confidence."]}, "run_times": {"this_property": ["The learned potential PET-OMat, first guess at the structure, which DFT may not use (10 atoms): 13 s on 4 vCPUs (AMD EPYC).", "The learned potential PET-OMat, screening and relaxations of candidate slabs, 3 runs (at most 96 atoms): from 45 s (1 face) to 2.8 min (13 faces) on 16 vCPUs, summing to 4.6 min.", "r²SCAN relaxation in a fixed cell, 2 runs (30 atoms, spin-polarised, cell with vacuum): 98 s (49 k-points, 5 steps) and 5.5 min (42 k-points, 7 steps) on 16 vCPUs (Intel Xeon).", "r²SCAN single point, 5 runs (spin-polarised): from 32 s (10 atoms, 1,300 k-points) to 3.7 min (30 atoms, 90 k-points, cell with vacuum) on 16 vCPUs (Intel Xeon), summing to 9.4 min.", "r²SCAN relaxation in a fixed cell (30 atoms, 36 k-points, spin-polarised, cell with vacuum, 6 steps): 27 min on 16 vCPUs (Intel Xeon).", "r²SCAN single point, with its SCF unconverged (30 atoms, 81 k-points, spin-polarised, cell with vacuum): 25 min on 16 vCPUs (Intel Xeon).", "r²SCAN single point (30 atoms, 81 k-points, spin-polarised, cell with vacuum): 44 min on 32 vCPUs (Intel Xeon).", "Together these used 43 vCPU-hours.", "These runs were for 3 cuts of its faces together."]}}